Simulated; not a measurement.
{"formula": "Ta6MnRu", "space_group": "I4/mmm", "property": "electric field gradients and quadrupole couplings", "method": {"name": "r²SCAN", "program": "dft", "known_error": "In our tests on 74 crystals, 83 quadrupole couplings of various elements lay typically 10% from the measured ones, and within 25% four times in five, though small ones can be far off."}, "notes": ["The gradients are for atoms at rest. Vzz is the tensor's principal value of largest size. A coupling is the size of eQVzz/h, for the isotope's tabulated quadrupole moment Q (Stone, IAEA, INDC(NDS)-0833, 2021). A site's number counts its element's sites in the structure's order.", "Spin–orbit coupling is left out, which can move the gradients at and beside Ta. In our tests it moved some heavy elements' by next to nothing, and Bi's in Bi₂Se₃ by over half."], "caution": "Some of these results are doubtful; see the notes after them.", "structure": {"cell": {"a": 4.481, "c": 13.142}, "sites": [["Ta", "4e", 0, 0, 0.2492], ["Ta", "8g", 0, 0.5, 0.1179], ["Mn", "2a", 0, 0, 0], ["Ru", "2b", 0, 0, 0.5]], "relaxed_in": "r²SCAN", "starting_structure": "a calculated one from the Alexandria database"}, "values": {"sites": {"Ta1": {"Vzz_1e21_V_per_m2": 18.2, "asymmetry": 0.0, "isotope": "181Ta", "quadrupole_coupling_size_MHz": 1398, "highest_NQR_line_MHz": 300}, "Ta2": {"Vzz_1e21_V_per_m2": 3.67, "asymmetry": 0.91, "isotope": "181Ta", "quadrupole_coupling_size_MHz": 282, "highest_NQR_line_MHz": 54.9}, "Mn": {"Vzz_1e21_V_per_m2": -4.14, "asymmetry": 0.0, "Vzz_axis": "along c", "isotope": "55Mn", "quadrupole_coupling_size_MHz": 33.0, "highest_NQR_line_MHz": 9.91}, "Ru": {"Vzz_1e21_V_per_m2": -4.01, "asymmetry": 0.0, "isotope": "101Ru", "quadrupole_coupling_size_MHz": 44.6, "highest_NQR_line_MHz": 13.4}}}, "ground_state": {"method": "r²SCAN", "program": "dft", "energy_above_hull_meV_per_atom": 43, "magnetic_order": "none"}, "notes_on_the_results": {"notes": ["By Löwdin's projections, Mn's d orbitals hold 5.97 electrons, and dxy + dx²−y² − (dxz + dyz)/2 − dz² is −0.04, with z along the axis of Vzz. These counts move charge from anions to cations, so they compare only between sites with like neighbours, and to about 0.03 electron. A positive imbalance makes Vzz more positive, but uneven p orbitals, which aren't counted, often outweigh it.", "At Ta1, Ta2 and Ru, a coarser mesh of k-points may change the gradient by up to a quarter, or by 0.04 × 10²¹ V/m² where it is small.", "Where the asymmetry is near 1, Vzz's sign and axis say little."]}, "run_times": {"this_property": ["r²SCAN single point with electric field gradients (8 atoms, 3,087 k-points): 10 s on 16 vCPUs (AMD EPYC).", "r²SCAN single point with electric field gradients (8 atoms, 1,600 k-points): 28 s on 4 vCPUs (AMD EPYC).", "r²SCAN single point (8 atoms, 800 k-points): 23 s on 4 vCPUs (AMD EPYC).", "Together these used 6.1 vCPU-minutes."]}}